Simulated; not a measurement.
{"formula": "Sr3Fe2ZrO9", "space_group": "P-3m1", "property": "magnetic moments under pressure", "method": {"name": "r²SCAN+U (U = 2.5 eV on Fe), from cells of slightly less and more volume with the shape and atoms relaxed, at 0 K", "program": "dft", "known_error": "In our tests of r²SCAN on three strongly magnetic metals, the net moment's fall with pressure was within 12% of the measured one in two of them, but three times too small in YFe₂, and in 29 crystals whose d ln m/d ln V was 1 or more, another meta-GGA found no magnetic order in half, and typically differed by a factor of two in the rest."}, "notes": ["The remaining notes are on the crystal's structure and ground state.", "r²SCAN+U can choose the wrong magnetic order, or give one to a crystal that really has none."], "caution": "The crystal's structure or ground state is in some doubt; see the notes after the results.", "structure": {"cell": {"a": 5.574, "c": 6.845}, "sites": [["Sr", "1a", 0, 0, 0], ["Sr", "2d", "1/3", "2/3", 0.3203], ["Fe", "2d", "1/3", "2/3", 0.8379], ["Zr", "1b", 0, 0, 0.5], ["O", "3e", 0.5, 0, 0], ["O", "6i", 0.1719, 0.8281, 0.6766]], "relaxed_in": "r²SCAN+U (U = 2.5 eV on Fe)", "starting_structure": "a calculated one from the Alexandria database"}, "values": {"log_moment_slope_with_log_volume": 0.31, "hydrostatic_bulk_modulus_GPa": 160}, "ground_state": {"method": "r²SCAN+U", "program": "dft", "energy_above_hull_meV_per_atom": 29, "magnetic_order": "ferromagnetic"}, "notes_on_the_results": {"notes": ["With 2% less and more volume (steps of 0.02 in ln V), and the shape and atoms relaxed, in the same magnetic order, the pressure changes by +3.35 and −3.04 GPa, which is a bulk modulus of 160 GPa. Each 1% of volume changes a by 0.33% and c by 0.34%.", "The integral of the spin density's size, which is 0.58 μB per atom, changes by −0.60% when squeezed and by +0.65% when stretched, so d ln m/d ln V is 0.31. The net moment doesn't change.", "The remaining notes are on the crystal's structure and ground state.", "The Fe ions lie on a symmetry axis and, by a rough count from the net moment, may have their d level partly filled, and no run started from a Jahn–Teller distortion that alternates from ion to ion. So r²SCAN+U could have missed a gap that needs such a distortion, or an order of the orbitals or charges.", "The crystal comes out as a metal with its U, which suits insulators: a U favours moments, and an order of charges or orbitals that would open a gap can be missed."]}, "run_times": {"this_property": ["r²SCAN+U relaxation in a fixed cell, 5 runs (15 atoms, 486 k-points, spin-polarised): from 19 s (2 steps) to 41 s (6 steps) on 16 vCPUs (AMD EPYC), summing to 2.4 min."]}}